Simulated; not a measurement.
{"formula": "Zr4PSe5", "space_group": "C2/m", "property": "electric field gradients and quadrupole couplings", "method": {"name": "r²SCAN", "program": "dft", "known_error": "In our tests on 74 crystals, 83 quadrupole couplings of various elements lay typically 10% from the measured ones, and within 25% four times in five, though small ones can be far off."}, "notes": ["The gradients are for atoms at rest. Vzz is the tensor's principal value of largest size. A coupling is the size of eQVzz/h, for the isotope's tabulated quadrupole moment Q (Stone, IAEA, INDC(NDS)-0833, 2021). A site's number counts its element's sites in the structure's order."], "caution": "Some of these results are doubtful; see the notes after them.", "structure": {"cell": {"a": 16.545, "b": 3.764, "c": 7.622, "beta": 102.28}, "sites": [["Zr", "4i", 0.1591, 0, 0.0794], ["Zr", "4i", 0.4993, 0, 0.7658], ["P", "2a", 0, 0, 0], ["Se", "2c", 0, 0, 0.5], ["Se", "4i", 0.3301, 0, 0.177], ["Se", "4i", 0.3341, 0, 0.6689]], "relaxed_in": "r²SCAN", "starting_structure": "a calculated one from the Alexandria database"}, "values": {"sites": {"Zr1": {"Vzz_1e21_V_per_m2": 2.7, "asymmetry": 0.77, "Vzz_axis": "along a (along its bonds to P and Se)", "isotope": "91Zr", "quadrupole_coupling_size_MHz": 11.5, "highest_NQR_line_MHz": 3.16}, "Zr2": {"Vzz_1e21_V_per_m2": -1.79, "asymmetry": 0.3, "Vzz_axis": "towards a neighbouring Se", "isotope": "91Zr", "quadrupole_coupling_size_MHz": 7.62, "highest_NQR_line_MHz": 2.25}, "P": {"Vzz_1e21_V_per_m2": -0.43, "asymmetry": 0.57}, "Se1": {"Vzz_1e21_V_per_m2": -14.8, "asymmetry": 0.12}, "Se2": {"Vzz_1e21_V_per_m2": 4.05, "asymmetry": 0.21}, "Se3": {"Vzz_1e21_V_per_m2": 0.74, "asymmetry": 0.21}}}, "ground_state": {"method": "r²SCAN", "program": "dft", "energy_above_hull_meV_per_atom": 32, "magnetic_order": "none"}, "notes_on_the_results": {"notes": ["At P, Se1, Se2 and Se3, a coarser mesh of k-points may change the gradient by up to a quarter, or by 0.04 × 10²¹ V/m² where it is small."]}, "run_times": {"this_property": ["r²SCAN single point with electric field gradients, 2 runs (10 atoms): 24 s (972 k-points) and 44 s (1,728 k-points) on 16 vCPUs (AMD EPYC)."]}}